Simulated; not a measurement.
{"formula": "Ni12Zn3Al", "space_group": "P4/mmm", "property": "plasma frequency and Fermi velocity", "method": {"name": "r²SCAN", "program": "The DFT code and BoltzTraP2 26.3.1", "known_error": "In our tests on 28 metals, its plasma frequencies missed the measured ones by 13% in the median and were mostly too high, most of all in the magnets Fe and FeSn, at 1.7 and 2.6 times the measured."}, "notes": ["BoltzTraP2 interpolated the bands from 784 irreducible k-points. The sums over the Fermi surface are at 300 K, without spin–orbit coupling. The plasma frequency is Drude's, unscreened. All electrons are taken to have one mean free path λ, which isn't calculated. Correlations that make electrons heavier are left out.", "These are the figures of the magnetic order that is given, and can change much with that order.", "The remaining notes are on the crystal's structure and ground state.", "r²SCAN can give a metal moments that are too large, or that the real one lacks, and can choose the wrong order."], "values": {"plasma_frequency_eV": 4.65, "rms_fermi_velocity_1e5_m_per_s": 3.84, "resistivity_times_mean_free_path_1e-16_ohm_m2": 10.3, "lowest_plasma_frequency_eV": 4.31, "highest_plasma_frequency_eV": 4.81, "resistivity_times_mean_free_path_along_best_axis_1e-16_ohm_m2": 9.5, "resistivity_times_mean_free_path_along_worst_axis_1e-16_ohm_m2": 12.6, "spin_polarisation_of_current_percent": 21}, "structure": {"cell": {"a": 3.531, "c": 14.127}, "sites": [["Ni", "1a", 0, 0, 0], ["Ni", "1b", 0, 0, 0.5], ["Ni", "2g", 0, 0, 0.2504], ["Ni", "4i", 0, 0.5, 0.1251], ["Ni", "4i", 0, 0.5, 0.3756], ["Zn", "1c", 0.5, 0.5, 0], ["Zn", "2h", 0.5, 0.5, 0.2499], ["Al", "1d", 0.5, 0.5, 0.5]], "relaxed_in": "r²SCAN", "starting_structure": "a calculated one from the Alexandria database"}, "ground_state": {"method": "r²SCAN", "program": "dft", "energy_above_hull_meV_per_atom": 17, "magnetic_order": "ferromagnetic"}, "notes_on_the_results": {"notes": ["The plasma frequency is 4.81 eV in the ab plane and 4.31 along c, with a root mean square of 4.65.", "The resistivity times λ is 9.50 × 10⁻¹⁶ Ω m² in the ab plane and 12.6 along c, with a harmonic mean of 10.3.", "The mean plasma frequency is 3.62 eV for the majority spin and 2.92 eV for the minority spin, which add in squares. In these sums the two spins have 0.12 and 0.49 states per eV and atom, with root-mean-square velocities of 6.70 and 2.70 × 10⁵ m/s. With one relaxation time, the current's spin polarisation is 21%, in favour of the majority spin."]}, "run_times": {"this_property": ["r²SCAN single point with band energies, 13 runs (16 atoms, 1,176 k-points, spin-polarised): from 43 s (bands at 57 k-points) to 80 s (bands at 160 k-points) on 16 vCPUs (AMD EPYC), summing to 13 min.", "BoltzTraP2, band interpolation and Boltzmann transport, 4 runs (16 atoms): from 16 s (32 bands, 57 irreducible k-points) to 33 s (34 bands, 784 irreducible k-points) on 4 vCPUs (AMD EPYC), summing to 91 s.", "Together these used 3.5 vCPU-hours."]}}